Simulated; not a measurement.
{"formula": "Y2MgAg4Al3", "space_group": "P-4m2", "property": "Bader charges", "method": {"name": "r²SCAN, with Bader's analysis of the density", "program": "our DFT code", "known_error": "In our tests on over 100 crystals, our DFT code's and VASP's mean charges of an element differed by 0.01 e in the median, and by about 0.3 e at most, in perchlorates, where our DFT code's match a calculation with all the electrons."}, "notes": ["Sites are numbered by element in the order of the structure's list, and are given only where an element's atoms differ by 0.05 e or more.", "A Bader charge is not an oxidation state: in a salt it's usually smaller, and in an alloy it also counts how the atoms share the space.", "Our own script averages the atoms' charges, and gives any maximum of the density on a bond between two like atoms of a non-metal or metalloid to those atoms.", "Electrons between the atoms, as in an electride, count as an atom's unless the density has a maximum there."], "values": {"mean_charges_e": {"Y": 1.71, "Mg": 1.49, "Ag": -1.86, "Al": 0.84}, "charges_of_unlike_sites_e": {"Ag1": -1.39, "Ag2": -1.38, "Ag3": -2.32, "Al1": 0.59, "Al2": 0.96}, "mean_basin_volumes_Å3": {"Y": 17.6, "Mg": 6.7, "Ag": 29.8, "Al": 14.3}}, "structure": {"cell": {"a": 4.298, "c": 11.047}, "sites": [["Y", "2g", 0, 0.5, 0.2596], ["Mg", "1a", 0, 0, 0], ["Ag", "1c", 0.5, 0.5, 0.5], ["Ag", "1d", 0, 0, 0.5], ["Ag", "2g", 0, 0.5, 0.8571], ["Al", "1b", 0.5, 0.5, 0], ["Al", "2g", 0, 0.5, 0.6316]], "relaxed_in": "r²SCAN", "starting_structure": "a calculated one from the Alexandria database"}, "ground_state": {"method": "r²SCAN", "program": "our DFT code", "energy_above_hull_meV_per_atom": 98, "magnetic_order": "none"}, "run_times": {"this_property": ["Our DFT code, r²SCAN single point with Bader charges (10 atoms, 432 k-points): 57 s on 4 vCPUs (Intel Xeon)."]}}